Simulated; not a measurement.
{"material": "amorphous Sb₂₄S₅₀Te₂₆", "nominal_atomic_percent": {"S": 50.0, "Sb": 24.0, "Te": 26.0}, "how_its_cells_were_made": "A learned potential (a NEP) cooled 6 melts of about 100 atoms (starting temperature 1200 K) at 0.7 K/ps, under 0.3 GPa, and another, PET-MAD, annealed them. VASP, in r²SCAN+rVV10 without spin, then relaxed each glass's atoms and volume at 0 K. The melts were cooled under a load, which was chosen to bring six trial glasses near their measured densities. So fast a quench leaves more disorder than a real glass has, and the composition may really crystallise or unmix.", "cell": "Number 3 of 6. One cell's values scatter about the glass's.", "atoms_in_the_cell": {"S": 50, "Sb": 24, "Te": 26}, "structure": {"method": "A learned potential's quench, last relaxed in r²SCAN+rVV10 by our DFT code.", "cubic_cell_side_angstrom": 14.275, "positions_angstrom": {"S": [[11.44, 4.05, 1.47], [12.5, 5.08, 5.1], [6.91, 5.72, 5.01], [12.23, 10.1, 6.64], [3.15, 4.7, 8.76], [8.85, 3.87, 12.65], [5.95, 6.4, 8.04], [4.16, 3.62, 3.21], [13.77, 11.23, 11.09], [11.53, 0.7, 3.01], [6.86, 10.08, 12.15], [0.15, 12.46, 7.62], [5.14, 11.87, 0.76], [4.92, 10.76, 5.62], [8.7, 7.18, 10.62], [3.87, 11.94, 8.44], [8.81, 4.29, 8.73], [7.87, 4.48, 1.96], [1.79, 9.57, 6.42], [6.51, 8.47, 1.01], [11.37, 12.93, 8.05], [0.75, 13.84, 13.04], [6.99, 9.67, 8.61], [4.77, 2.05, 9.35], [1.34, 3.72, 5.63], [4.91, 9.58, 3.96], [8.27, 1.12, 7.85], [5.94, 4.9, 11.08], [1.36, 1.4, 7.81], [2.69, 0.61, 4.48], [0.42, 2.4, 0.62], [8.98, 11.13, 0.6], [9.56, 12.18, 8.54], [0.73, 5.25, 2.35], [10.39, 7.92, 1.67], [9.3, 7.38, 6.95], [1.02, 2.55, 11.11], [8.67, 9.56, 3.89], [11.73, 3.53, 10.28], [3.52, 6.53, 5.45], [10.55, 9.83, 11.78], [3.19, 11.45, 11.94], [11.41, 6.34, 12.9], [5.19, 4.48, 0.05], [11.82, 7.28, 9.21], [0.42, 6.92, 7.61], [9.38, 3.18, 5.1], [12.62, 11.45, 0.16], [0.18, 5.82, 11.01], [11.61, 0.89, 13.69]], "Sb": [[3.77, 4.05, 5.63], [7.61, 3.09, 10.58], [7.59, 3.36, 6.8], [0.59, 5.99, 4.75], [6.38, 7.76, 10.09], [13.7, 0.14, 0.74], [9.07, 5.35, 3.94], [6.96, 8.05, 6.49], [13.43, 3.87, 12.12], [12.78, 7.74, 11.41], [14.22, 9.38, 8.05], [0.88, 3.69, 8.9], [6.75, 10.46, 2.45], [2.48, 11.91, 6.28], [7.11, 5.54, 13.17], [2.94, 7.0, 7.86], [10.53, 10.29, 2.4], [0.72, 11.35, 13.26], [11.67, 11.95, 12.24], [13.66, 3.27, 2.65], [4.87, 9.7, 13.67], [5.61, 5.43, 2.38], [9.74, 8.76, 8.98], [8.69, 9.03, 13.45]], "Te": [[2.75, 8.58, 1.54], [10.42, 1.88, 1.28], [0.63, 14.0, 9.35], [2.89, 11.79, 2.07], [11.71, 1.09, 9.54], [6.42, 1.8, 13.54], [6.32, 14.15, 7.33], [3.19, 10.1, 9.97], [0.28, 0.33, 4.36], [6.4, 12.93, 10.44], [7.69, 13.71, 12.74], [6.04, 0.97, 4.68], [12.48, 7.15, 0.74], [0.26, 11.92, 3.76], [12.13, 4.61, 7.49], [3.64, 7.38, 11.89], [11.88, 1.89, 6.96], [1.48, 7.75, 13.56], [3.29, 0.32, 2.15], [11.7, 8.42, 5.03], [13.84, 8.67, 3.33], [4.03, 0.22, 10.54], [3.84, 0.9, 13.32], [8.16, 11.87, 6.53], [7.74, 13.62, 3.23], [9.89, 13.47, 4.94]]}}, "density": {"method": "The volume that VASP's r²SCAN+rVV10 gave after the learned potential's quench.", "known_error": "It was about 4% under the measured density in 32 chalcogenide glasses and films.", "g_per_cm3": 4.48}, "thermal_conductivity": {"method": "Calculated by the harmonic theory of Allen and Feldman, in r²SCAN+rVV10 without spin, by our plane-wave PAW DFT code. That relaxed the cell's atoms again at its volume, to 0.003 eV/Å, and found its force constants by perturbation theory, at 300 eV and Γ. They were interpolated to 4×4×4 wavevectors. The long-ranged forces of the Born charges are left out in this cell, where the filled and empty levels at that k-point, which may be a defect's, lie within 0.5 eV, and the levels there are smeared by 0.05 eV. A mode's diffusivity sums its couplings to the others by the heat flux, and we gave that sum's delta function a Gaussian's standard deviation of 0.41 meV, which is four spacings of the lower half of the modes. The modes have Bose–Einstein statistics, and the structure is frozen at every temperature. Anharmonicity, the long free paths of sound waves, any electrons' heat and a film's interfaces are left out.", "known_error": "It usually reads low, and it failed its check on changes. For about 35 chalcogenide glasses and films at room temperature, it gave a median of about 0.75 of the measured value, and 0.6 to 1.15 for eight in ten. Most bulk selenides read about 0.7, as did Ge₂Sb₂Te₅, the best-measured film, while one laboratory's films and two Te-rich glasses mostly read high. It followed the changes among bulk Ge–Ga–Se glasses, but among like tellurides it did worse than assuming none. Other temperatures are unchecked, and many such glasses soften or crystallise below 600 K.", "at_300_k_w_per_m_k": 0.164, "along_x_y_and_z_at_300_k_w_per_m_k": [0.161, 0.148, 0.183], "by_temperature_w_per_m_k": {"100 K": 0.141, "150 K": 0.153, "200 K": 0.159, "250 K": 0.162, "300 K": 0.164, "400 K": 0.166, "500 K": 0.167, "600 K": 0.167}}, "run_times": ["r²SCAN+rVV10 relaxation, perturbation theory and Allen–Feldman sums in our DFT code (100 atoms): 732 s on 16 vCPUs (AMD EPYC)."]}